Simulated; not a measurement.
{"material": "amorphous Zr₀.₉Dy₀.₁O₁.₉₅ on GaN", "family": "amorphous insulators on GaN and silicon carbide", "design": {"channel": "GaN", "host": "Zr", "guest": "Dy", "share": 0.1, "nitrogen": 0}, "what": "one cell of amorphous Zr₀.₉Dy₀.₁O₁.₉₅", "formula": "Dy4Zr31O68", "method": "Quenched from the melt with the learned potential PET-MAD, which also gave the vibrations, and relaxed with its cell in r²SCAN (our DFT code). The gap with vibrations is from one snapshot, so its difference from the gap at rest is noisy. A gap is at Γ. It passes over one filled level for every 20 anions, and up to as many empty ones that are spread over fewer than ten atoms. The optical permittivity is from r²SCAN in VASP.", "check_against_measurements": {"summary": "Barriers for holes were compared with 18 photoemission values from three groups, mostly of simple oxides on GaN. A change of insulator within one group's values was 0.63 eV off, against 1.03 eV for predicting no change, but among the metal oxides alone it was hardly better than predicting no change. Barriers for electrons failed the same check (1.6 eV off, no better than no change), and oxynitrides, the interface's own dipole and the other properties are unchecked.", "properties": {"barrier for holes": {"bar": "missed, with an error in a change of 0.63 eV, where 0.5 was allowed and predicting no change gives 1.03", "least_change_taken_as_resolved": "0.65 eV"}}, "failed": {"barrier for electrons": "an error in a change of 1.63 eV, against a bar of 0.50 and 1.60 for predicting no change"}}, "known_limit": "Against 12 measured cases on GaN and SiC, ten of this method's conduction edges were within about 0.8 eV, as often high as low. MgO's was about 3 eV too low, and that of an oxide of Al and Ti 1.5 eV too high. So a change in the barrier for electrons between insulators was no better than predicting none. Where our DFT code holds a lanthanide's 4f shell in the core, it uses pslibrary's PAW files with an added f projector. That projector was set by agreement with VASP, so a repeat in VASP isn't wholly independent.", "caveats": ["The learned potential treated Dy as Y. DFT has Dy with its 4f shell in the core, so the edges leave out any 4f levels.", "By our own rule, a cell is partly crystallised if its cations' strongest Bragg peak is over half a perfect crystal's. Glassy ones have 0.15 to 0.4 of it, and some lie between.", "The hybrid's gaps of these glasses can miss those of real films by about 2 eV either way. Silica's is 9.9 eV against a measured 8.9 (Afanas'ev and Stesmans, 2000), and MgO's barriers on GaN are 2.3 eV for holes and 0.1 for electrons, against a measured 1.2 and 2.8 (Supardan and colleagues, 2019)."], "quench_ps": 13.8, "partly_crystallised": false, "density_g_cm3": 5.559, "optical_permittivity_zz": 4.384, "gap_ev": {"r2scan": 4.317, "hse06": 5.399, "dielectric_dependent_pbe0": 5.957, "dielectric_dependent_pbe0_with_vibrations": 5.773}, "cations": {"Dy": {"anions_around": 7.5, "median_bond_angstrom": 2.352}, "Zr": {"anions_around": 6.548, "median_bond_angstrom": 2.131}}, "largest_force_left_ev_angstrom": 0.06, "structure_from_learned_potential": {"lattice_angstrom": [[11.065, 0.0, 0.0], [0.0, 11.065, 0.0], [0.0, 0.0, 11.065]], "sites_fractional": [["Dy", 0.6296, 0.2329, 0.1507], ["O", 0.2748, 0.2392, 0.8554], ["Zr", 0.2035, 0.2908, 0.0196], ["Zr", 0.2075, 0.8854, 0.8984], ["Zr", 0.8943, 0.6963, 0.9611], ["Zr", 0.0128, 0.8125, 0.4281], ["O", 0.6993, 0.3964, 0.8351], ["O", 0.7827, 0.5608, 0.638], ["O", 0.7699, 0.7582, 0.8168], ["O", 0.8034, 0.7173, 0.1453], ["O", 0.5553, 0.5942, 0.8263], ["O", 0.9461, 0.5501, 0.8316], ["Zr", 0.5214, 0.4256, 0.9222], ["O", 0.5958, 0.9967, 0.5566], ["Zr", 0.7327, 0.2056, 0.8409], ["O", 0.3812, 0.8459, 0.5605], ["O", 0.0993, 0.4203, 0.9458], ["Zr", 0.647, 0.6894, 0.6976], ["O", 0.0766, 0.1474, 0.5989], ["Zr", 0.1194, 0.2993, 0.4684], ["Dy", 0.9559, 0.0033, 0.6634], ["Zr", 0.4677, 0.9664, 0.6705], ["O", 0.0583, 0.7174, 0.2724], ["O", 0.7208, 0.2399, 0.655], ["O", 0.1091, 0.9277, 0.0476], ["O", 0.2298, 0.1675, 0.3936], ["Zr", 0.4083, 0.6837, 0.4001], ["O", 0.8779, 0.8507, 0.5659], ["O", 0.333, 0.5274, 0.8646], ["O", 0.9056, 0.2731, 0.835], ["O", 0.0911, 0.0278, 0.8246], ["Zr", 0.7938, 0.8977, 0.1747], ["O", 0.1089, 0.9457, 0.3464], ["O", 0.1041, 0.4522, 0.3732], ["Zr", 0.255, 0.9762, 0.4544], ["Zr", 0.969, 0.5323, 0.6487], ["O", 0.5773, 0.2418, 0.9464], ["O", 0.2477, 0.338, 0.1954], ["O", 0.3428, 0.5469, 0.3186], ["Zr", 0.501, 0.9139, 0.1642], ["Zr", 0.702, 0.5736, 0.4392], ["O", 0.5425, 0.8238, 0.7817], ["Zr", 0.9182, 0.2222, 0.198], ["O", 0.7613, 0.2192, 0.2997], ["O", 0.7991, 0.2481, 0.0399], ["Zr", 0.3267, 0.4652, 0.6893], ["O", 0.2415, 0.7676, 0.4148], ["O", 0.8308, 0.0359, 0.8367], ["O", 0.48, 0.3697, 0.7361], ["O", 0.0254, 0.612, 0.0563], ["Zr", 0.8233, 0.2482, 0.4791], ["Zr", 0.0046, 0.5444, 0.2574], ["O", 0.5609, 0.5542, 0.5757], ["O", 0.6405, 0.9086, 0.289], ["O", 0.663, 0.9881, 0.0614], ["O", 0.7023, 0.3916, 0.4751], ["O", 0.7804, 0.548, 0.9994], ["Zr", 0.6865, 0.9112, 0.8946], ["O", 0.8297, 0.0736, 0.5185], ["O", 0.0386, 0.2005, 0.0464], ["O", 0.3329, 0.5969, 0.5641], ["Zr", 0.1489, 0.5969, 0.9046], ["Zr", 0.4124, 0.4417, 0.1918], ["O", 0.4844, 0.0969, 0.1458], ["O", 0.8652, 0.8757, 0.3392], ["O", 0.5912, 0.5989, 0.2976], ["O", 0.4678, 0.5783, 0.0519], ["O", 0.5904, 0.7718, 0.0281], ["O", 0.942, 0.4021, 0.1544], ["Zr", 0.2152, 0.7269, 0.6162], ["O", 0.5872, 0.0488, 0.817], ["Zr", 0.3346, 0.1697, 0.2423], ["Dy", 0.208, 0.8265, 0.201], ["O", 0.3887, 0.8995, 0.0023], ["Zr", 0.9067, 0.4013, 0.9595], ["O", 0.6028, 0.4256, 0.1133], ["Zr", 0.646, 0.407, 0.6591], ["O", 0.3398, 0.0828, 0.5894], ["O", 0.4115, 0.7693, 0.2363], ["O", 0.6582, 0.7491, 0.5145], ["Zr", 0.6518, 0.6108, 0.1167], ["O", 0.253, 0.7161, 0.0108], ["O", 0.2944, 0.7583, 0.785], ["Zr", 0.4304, 0.7115, 0.9257], ["O", 0.8634, 0.8789, 0.9952], ["O", 0.3483, 0.9811, 0.2919], ["O", 0.0614, 0.7611, 0.8591], ["O", 0.1269, 0.8954, 0.583], ["O", 0.1549, 0.5562, 0.7149], ["O", 0.9569, 0.3709, 0.5665], ["O", 0.3888, 0.3485, 0.025], ["Dy", 0.424, 0.1134, 0.9463], ["O", 0.2671, 0.1262, 0.0783], ["O", 0.9788, 0.2309, 0.3708], ["Zr", 0.7326, 0.9181, 0.4681], ["O", 0.3238, 0.0083, 0.8032], ["O", 0.4711, 0.2937, 0.2756], ["O", 0.8655, 0.5768, 0.3674], ["Zr", 0.2186, 0.1465, 0.7123], ["O", 0.0455, 0.6657, 0.5484], ["O", 0.2343, 0.3262, 0.6197], ["Zr", 0.9768, 0.0387, 0.979], ["O", 0.9056, 0.043, 0.155]]}, "structure_after_r2scan": {"lattice_angstrom": [[11.285, -0.077, 0.144], [-0.077, 11.203, 0.258], [0.144, 0.258, 10.797]], "sites_fractional": [["Dy", 0.6276, 0.2309, 0.1486], ["O", 0.2656, 0.2595, 0.8351], ["Zr", 0.2067, 0.2944, 0.013], ["Zr", 0.2144, 0.8863, 0.9032], ["Zr", 0.8934, 0.7109, 0.9567], ["Zr", 0.0047, 0.7951, 0.4289], ["O", 0.6811, 0.4123, 0.8175], ["O", 0.7819, 0.5606, 0.6383], ["O", 0.7686, 0.7706, 0.8169], ["O", 0.7949, 0.7226, 0.1332], ["O", 0.5453, 0.5992, 0.8326], ["O", 0.948, 0.5729, 0.8372], ["Zr", 0.521, 0.4252, 0.9191], ["O", 0.5944, 0.9985, 0.5458], ["Zr", 0.7556, 0.2359, 0.8397], ["O", 0.3757, 0.8454, 0.5653], ["O", 0.0977, 0.4276, 0.9617], ["Zr", 0.651, 0.6919, 0.7044], ["O", 0.0793, 0.1371, 0.5936], ["Zr", 0.119, 0.29, 0.4536], ["Dy", 0.9581, 0.9973, 0.6641], ["Zr", 0.4665, 0.9662, 0.6643], ["O", 0.0712, 0.711, 0.2701], ["O", 0.7199, 0.2526, 0.6496], ["O", 0.1174, 0.9252, 0.0589], ["O", 0.2222, 0.1525, 0.3831], ["Zr", 0.4206, 0.6621, 0.4213], ["O", 0.8812, 0.8549, 0.5652], ["O", 0.3218, 0.5182, 0.8796], ["O", 0.9041, 0.3424, 0.8123], ["O", 0.095, 0.0273, 0.8256], ["Zr", 0.79, 0.8972, 0.1702], ["O", 0.1131, 0.9242, 0.3491], ["O", 0.1104, 0.4481, 0.3607], ["Zr", 0.2514, 0.9627, 0.4594], ["Zr", 0.9595, 0.5114, 0.6616], ["O", 0.5932, 0.2409, 0.9401], ["O", 0.2507, 0.3339, 0.1914], ["O", 0.3751, 0.5201, 0.3421], ["Zr", 0.5018, 0.9063, 0.1662], ["Zr", 0.7191, 0.5939, 0.4386], ["O", 0.5444, 0.8238, 0.7752], ["Zr", 0.9139, 0.2232, 0.1946], ["O", 0.7584, 0.2182, 0.2988], ["O", 0.8056, 0.2672, 0.0307], ["Zr", 0.3029, 0.4428, 0.7088], ["O", 0.2495, 0.7419, 0.4259], ["O", 0.8275, 0.061, 0.8273], ["O", 0.4706, 0.3757, 0.7312], ["O", 0.009, 0.605, 0.0598], ["Zr", 0.8212, 0.2547, 0.4781], ["Zr", 0.0061, 0.5471, 0.2585], ["O", 0.5637, 0.569, 0.5609], ["O", 0.6428, 0.9172, 0.2881], ["O", 0.6608, 0.9797, 0.0526], ["O", 0.7131, 0.4093, 0.4621], ["O", 0.7756, 0.555, 0.995], ["Zr", 0.6862, 0.9283, 0.881], ["O", 0.8302, 0.0783, 0.5263], ["O", 0.0412, 0.2024, 0.0445], ["O", 0.3369, 0.5847, 0.5894], ["Zr", 0.1462, 0.6034, 0.912], ["Zr", 0.4101, 0.4272, 0.1961], ["O", 0.485, 0.0902, 0.1353], ["O", 0.8635, 0.8664, 0.3341], ["O", 0.6115, 0.6124, 0.2969], ["O", 0.4589, 0.5692, 0.0613], ["O", 0.5762, 0.7685, 0.0308], ["O", 0.9285, 0.4053, 0.1704], ["Zr", 0.21, 0.712, 0.6182], ["O", 0.5715, 0.0458, 0.8102], ["Zr", 0.3341, 0.1555, 0.234], ["Dy", 0.2246, 0.815, 0.2102], ["O", 0.3793, 0.8908, 0.0107], ["Zr", 0.9098, 0.4311, 0.9755], ["O", 0.5979, 0.4225, 0.1123], ["Zr", 0.6316, 0.4111, 0.6423], ["O", 0.3372, 0.0784, 0.5806], ["O", 0.4224, 0.7614, 0.2542], ["O", 0.6711, 0.7596, 0.5215], ["Zr", 0.6441, 0.611, 0.1121], ["O", 0.2487, 0.7062, 0.0269], ["O", 0.2855, 0.7508, 0.7957], ["Zr", 0.4237, 0.7064, 0.9333], ["O", 0.8724, 0.8919, 0.9864], ["O", 0.3477, 0.971, 0.2894], ["O", 0.0635, 0.7696, 0.8715], ["O", 0.1268, 0.8804, 0.5894], ["O", 0.1463, 0.5432, 0.7248], ["O", 0.9569, 0.3634, 0.5543], ["O", 0.3984, 0.3227, 0.0185], ["Dy", 0.4303, 0.1242, 0.9392], ["O", 0.2644, 0.1266, 0.0677], ["O", 0.9762, 0.2245, 0.3654], ["Zr", 0.7391, 0.9289, 0.4667], ["O", 0.324, 0.0151, 0.806], ["O", 0.4683, 0.275, 0.274], ["O", 0.8862, 0.6069, 0.3803], ["Zr", 0.2183, 0.144, 0.704], ["O", 0.039, 0.6552, 0.5618], ["O", 0.2288, 0.3174, 0.6018], ["Zr", 0.9955, 0.0334, 0.991], ["O", 0.8938, 0.0479, 0.1527]]}, "run_times": ["r²SCAN and HSE06 on the channel's crystal in our DFT code (4 atoms): 11 s on 16 vCPUs (Intel Xeon).", "melt, quench and vibrations of the glass with PET-MAD, 6 runs (103 atoms): 957 to 1,817 s each on 4 vCPUs (AMD EPYC, Intel Xeon).", "r²SCAN relaxation of the glass in our DFT code, 6 runs (103 atoms): 109 to 394 s each on 16 vCPUs (AMD EPYC, Intel Xeon).", "levels of the glass in our DFT code, once with HSE06 and twice with dielectric-dependent PBE0, 6 runs (103 atoms): 258 to 409 s each on 16 vCPUs (AMD EPYC, Intel Xeon).", "melt and quench of the insulator on the channel with PET-MAD, 10 runs (283 atoms): 874 to 2,782 s each on 16 vCPUs (AMD EPYC, Intel Xeon).", "r²SCAN relaxation of the stack in our DFT code, 10 runs (373 atoms): 318 to 993 s each on 16 vCPUs (AMD EPYC, Intel Xeon)."]}